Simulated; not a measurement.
{"formula": "Sr2BiAlO6", "space_group": "P2_1/c", "property": "elastic stiffness", "method": {"name": "r²SCAN, from the stresses under strains of about 1% with the atoms relaxed, at 0 K", "program": "dft", "known_error": "In our tests of r²SCAN on semiconductors and insulators without moments, the bulk modulus was typically 6% from the measured one (167 crystals), and the shear modulus 4%, mostly too high (57)."}, "notes": ["The constants are the independent ones, in Voigt's notation, with x along a and y in the plane of a and b.", "The first three moduli are a polycrystal's, as Hill's means of Reuss's and Voigt's bounds, and they give the sound speeds and the Debye temperature. The hydrostatic bulk modulus is a single crystal's, in the limit of zero pressure. The minimum conductivity is Cahill's estimate of what vibrations alone would carry in the same solid fully disordered, at high temperature, and isn't the crystal's.", "An elastically stable crystal can still have unstable vibrations.", "The values leave out spin–orbit coupling.", "The remaining notes are on the crystal's structure and ground state.", "The gap in r²SCAN is typically 20 to 30% too narrow, by our tests."], "structure": {"cell": {"a": 5.636, "b": 5.608, "c": 9.721, "beta": 125.3}, "sites": [["Sr", "4e", 0.2544, 0.0162, 0.751], ["Bi", "2a", 0, 0, 0], ["Al", "2d", 0.5, 0, 0.5], ["O", "4e", 0.2053, 0.0057, 0.2605], ["O", "4e", 0.2669, 0.7176, 0.0288], ["O", "4e", 0.3122, 0.2373, 0.029]], "relaxed_in": "r²SCAN", "starting_structure": "a calculated one from the Alexandria database"}, "values": {"bulk_modulus_GPa": 153, "shear_modulus_GPa": 76.4, "young_modulus_GPa": 197, "poisson_ratio": 0.29, "elastically_stable": true, "elastic_constants_GPa": {"C11": 269, "C12": 82.6, "C13": 124, "C22": 271, "C23": 92.8, "C33": 237, "C44": 91.4, "C55": 96.1, "C66": 50.0, "C15": 2.1, "C25": 7.8, "C35": -9.3, "C46": 4.8}, "density_g_per_cm3": 6.72, "hydrostatic_bulk_modulus_GPa": 153, "bulk_modulus_bounds_GPa": [153, 153], "shear_modulus_bounds_GPa": [73.5, 79.4], "universal_anisotropy_index": 0.4, "bulk_over_shear_modulus": 2.0, "young_moduli_along_x_y_z_GPa": [200, 228, 167], "linear_compressibilities_along_x_y_z_per_TPa": [1.95, 2.31, 2.3], "longitudinal_sound_speed_km_per_s": 6.16, "transverse_sound_speed_km_per_s": 3.37, "mean_sound_speed_km_per_s": 3.76, "debye_temperature_K": 482, "minimum_lattice_thermal_conductivity_W_per_m_K": 1.3}, "ground_state": {"method": "r²SCAN", "program": "dft", "energy_above_hull_meV_per_atom": 21, "magnetic_order": "none"}, "run_times": {"this_property": ["r²SCAN relaxation in a fixed cell for the elastic constants, 9 runs (20 atoms, 72 k-points): from 5 s (2 steps) to 29 s (5 steps) on 16 vCPUs, summing to 3.1 min."]}}